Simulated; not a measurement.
{"film": "amorphous CaMgSi₂O₆", "guest": "Sr", "charge": "+2", "method": "Plane-wave PAW DFT in our DFT code, at Γ, in fixed periodic cells with one added atom of the guest. Many starts were proposed by a learned potential, and r²SCAN found every structure here, with a cutoff of 330 eV, coarse grids and a held total spin. Energies are single points at those structures, with a free spin and the program's search for lower electronic states, in r²SCAN, r²SCAN+rVV10 and PBEsol at 570 eV, and in HSE06 and DD-PBE0 at 510 eV. (The cutoffs are smooth, and the program's warnings quote their upper ends, 10% higher.) Another method may prefer another site, spin or path than r²SCAN's. DD-PBE0 is PBE0 with 1/ε∞ of exact exchange, here 0.38. A full shell with a wide gap was tested for a magnetic state only in r²SCAN. There is no spin–orbit coupling, and no thermal or zero-point term. A cell's highest filled and lowest empty Kohn–Sham levels are given where they lie at the guest, shifted for its images, which can put them outside the gap.", "cells": "The film is modelled by 6 periodic cells, with no surface, which were chosen from 8 for a low energy, a wide gap and few dangling bonds. First the learned potential PET-MAD-S 1.6 quenched them from the melt at a median rate of about 70 K/ps, with springs to keep hot anions from pairing. r²SCAN, in an earlier build of our DFT code, then aged each by keeping whichever of over 100 local disturbances lowered it, and r²SCAN+rVV10 relaxed it to zero stress. This record uses 2 of them.", "check_against_measurements": "This film and charge haven't been checked. In the method's main check, which it missed, singly charged ions' barriers in SiO₂ and As₂Se₃ were about a quarter too low. Six looser comparisons were from 56% too low to 31% too high, and four disputed or doubtful measurements were missed by factors of 2 to 9.", "known_errors": "Cells' barriers scatter by a median 21% of their mean. A missed chain leaves a barrier too high, and a missed site too low. Searched twice as hard from another seed, 11 barriers under 2.8 eV moved by a mean of 7% (37% at worst). Higher ones are usually too high: 11 moved by a mean of 12% (39% at worst), mostly downwards. The RPA, at r²SCAN's structures, differed from 113 full shells' barriers by a mean of 4%, and VASP's r²SCAN from 14 barriers by 1%. In cells four times as large, 9 barriers at charge +1 moved by a mean of 1.4%, and 3 other saddles weren't found again. Real films have rarer and deeper traps, and other defects, than a few small cells do.", "film_alone": {"atoms_in_a_cell": {"Ca": 11, "Mg": 11, "O": 66, "Si": 22}, "density_g_per_cm3": 2.88, "r²SCAN_permittivity_at_Γ_as_a_median_of_three_cells": {"static": 7.91, "optical": 2.63}, "gap_at_Γ_eV": {"r²SCAN": 4.8, "r²SCAN+rVV10": 4.7, "PBEsol": 4.13, "HSE06": 5.9, "DD-PBE0": 7.95}}, "definitions": "A cell's barrier is the highest top on the lowest chain of hops found that takes the guest from its lowest site to a site at least 10 Å away, and counts from the lowest site. The search, in r²SCAN, pulled the guest from the low sites in many directions, ran elastic bands between some of them, converged the saddles that mattered, and relaxed to both sides of each. The other methods were run only at the first site and r²SCAN's one or two highest tops, so they can miss their own highest. It's that atom's own barrier, with no field and no other defect. The charge is the whole cell's, and the barrier has no correction for its images. The film's strain energy is that of its atoms as they stand, with the guest taken away, over the untouched film. Its lasting change compares the last site with the first, each emptied and relaxed. Two of the film's atoms count as bonded up to 0.33 Å over their covalent radii's sum, unless both are Si, Ge, B or P and they share two or more N, O or C neighbours. A bond is listed as broken or made only if their distance also changes by over 0.5 Å, and a metal's contacts with metals, Si or Ge aren't listed.", "this_charge's_mean_energy_over_the_stablest_at_mid-gap_eV": {"r²SCAN": 0.0, "HSE06": 0.0}, "mean_barrier_eV": {"r²SCAN": 2.91, "r²SCAN+rVV10": 2.91, "PBEsol": 2.65, "HSE06": 2.86, "DD-PBE0": 2.88}, "methods_spread_percent_of_r²SCAN's": 9, "methods_agree_on_the_cells'_order": true, "rates": {"about": "log₁₀ of the rate a second of such a move, from each method's mean barrier, with an assumed prefactor of 10¹³ a second, no field, and the film and the charge unchanged. An error of 0.2 eV is 1.5 powers of ten at 400 °C.", "100 °C": {"r²SCAN": -26.3, "r²SCAN+rVV10": -26.3, "PBEsol": -22.8, "HSE06": -25.6, "DD-PBE0": -25.9, "r²SCAN's_slowest_and_fastest_cells": [-33.2, -19.4]}, "400 °C": {"r²SCAN": -8.8, "r²SCAN+rVV10": -8.8, "PBEsol": -6.8, "HSE06": -8.4, "DD-PBE0": -8.6, "r²SCAN's_slowest_and_fastest_cells": [-12.6, -5.0]}}, "by_cell": {"cell 1": {"search": "9 paths that a learned potential proposed, 294 pulls and 10 bands met 102 sites and 54 converged saddles, in 12,982 force calls, of which the last 3,740 gained little or nothing.", "barrier_eV": {"r²SCAN": 2.4, "r²SCAN+rVV10": 2.42, "PBEsol": 2.17, "HSE06": 2.31, "DD-PBE0": 2.3}, "r²SCAN": {"lowest_site": {"film's_bonds_changed": {"broken": {"Ca–O": 3, "Mg–O": 2}, "made": {"Ca–O": 1, "Mg–O": 3}}, "neighbours_Å": "O 2.42, O 2.47, O 2.55, O 2.58, O 2.65, O 2.88, O 2.98", "guest's_Bader_charge_e": 1.66, "cell's_moment_μB": 0, "film's_strain_energy_eV": 2.52, "atoms_within_3.6_Å_of_the_guest_xyz": "O 2.16 0.20 1.07; O -0.16 -1.73 -1.76; O -0.96 1.95 -1.33; O -1.11 -0.64 2.24; O -0.18 2.21 1.45; O 1.66 -2.28 0.57; O -2.88 0.42 0.61; Si -2.57 -0.81 1.57; Si -1.42 -1.36 -2.66; Si 2.79 -1.28 1.24; Mg 2.41 2.11 0.94; Mg -0.52 0.98 3.18; O 1.55 2.94 -0.68; Si 0.08 3.18 -1.28; O -2.74 -1.05 -1.78; Mg 1.41 -2.85 -1.32"}, "highest_top": {"distance_from_the_lowest_site_Å": 9.4, "film's_bonds_changed_since_then": {"broken": {"Ca–O": 7, "Mg–O": 6}, "made": {"Ca–O": 10, "Mg–O": 4}}, "neighbours_Å": "O 2.37, O 2.38, O 2.39, O 2.65, O 2.75, O 3.20", "guest's_Bader_charge_e": 1.68, "cell's_moment_μB": 0, "film's_strain_energy_eV": 3.75, "atoms_within_3.6_Å_of_the_guest_xyz": "O 0.49 0.26 -2.30; O 1.96 0.85 1.04; O -1.64 -0.21 1.73; O 1.24 -1.49 1.81; O -2.58 0.89 -0.34; Si 1.81 -0.09 2.41; O -0.71 -3.08 -0.48; O -0.13 3.20 -0.51; Si -3.03 0.42 1.21; O -2.39 -1.13 -2.10; O 1.81 -2.03 -2.01; Si 1.23 -0.94 -3.04; O 0.62 0.47 3.37; Ca -2.32 -2.39 1.19"}, "hops": [{"top_eV": 2.01, "neighbours_at_the_top_Å": "O 2.39, O 2.42, O 2.49, O 2.56, O 2.66, O 3.14", "next_site_eV": 1.72, "neighbours_there_Å": "O 2.41, O 2.42, O 2.43, O 2.58, O 2.62, O 3.08", "guest_moves_Å": 1.7, "film's_largest_move_Å": 2.8, "lesser_sites_passed": 2}, {"top_eV": 2.27, "neighbours_at_the_top_Å": "O 2.30, O 2.48, O 2.51, O 2.68, O 2.77, O 2.85, O 3.01", "next_site_eV": 0.45, "neighbours_there_Å": "O 2.40, O 2.49, O 2.56, O 2.69, O 2.72, O 2.73, O 2.82, Si 2.85, O 3.01", "guest_moves_Å": 2.6, "film's_largest_move_Å": 2.3, "lesser_sites_passed": 1}, {"top_eV": 2.31, "neighbours_at_the_top_Å": "O 2.33, O 2.40, O 2.49, O 2.57, O 2.84, Ca 2.86, O 3.03", "next_site_eV": 0.17, "neighbours_there_Å": "O 2.49, O 2.52, O 2.61, O 2.62, O 2.70, O 2.79, O 2.97, O 3.03", "guest_moves_Å": 3.8, "film's_largest_move_Å": 3.4, "lesser_sites_passed": 5}, {"top_eV": 2.4, "neighbours_at_the_top_Å": "O 2.37, O 2.38, O 2.39, O 2.65, O 2.75, O 3.20", "next_site_eV": 1.05, "neighbours_there_Å": "O 2.46, O 2.51, O 2.54, O 2.64, O 2.66, O 2.79, O 3.08, O 3.17", "guest_moves_Å": 3.9, "film's_largest_move_Å": 4.1, "lesser_sites_passed": 1}, {"top_eV": 2.2, "neighbours_at_the_top_Å": "O 2.38, O 2.39, O 2.45, O 2.62, O 2.76, O 3.10", "next_site_eV": 0.14, "neighbours_there_Å": "O 2.43, O 2.55, O 2.60, O 2.60, O 2.72, O 2.73, O 2.81, O 3.05", "guest_moves_Å": 3.4, "film's_largest_move_Å": 1.8, "lesser_sites_passed": 1}, {"top_eV": 1.21, "neighbours_at_the_top_Å": "O 2.39, O 2.41, O 2.43, O 2.54, O 2.65", "next_site_eV": 0.14, "neighbours_there_Å": "O 2.45, O 2.48, O 2.51, O 2.52, O 2.76, O 2.77, O 2.85", "guest_moves_Å": 3.4, "film's_largest_move_Å": 1.2}], "film's_bonds_changed_at_the_end": {"broken": {"Ca–O": 6, "Mg–O": 4}, "made": {"Ca–O": 9, "Mg–O": 3}}, "lasting_change_in_the_film_eV": -0.61}}, "cell 2": {"search": "4 paths that a learned potential proposed, 1145 pulls (64 of them drawing together atoms of the film that had lost a bond) and 19 bands met 282 sites and 85 converged saddles, in 41,074 force calls, of which the last 14,141 gained little or nothing.", "barrier_eV": {"r²SCAN": 3.42, "r²SCAN+rVV10": 3.4, "PBEsol": 3.13, "HSE06": 3.41, "DD-PBE0": 3.46}, "r²SCAN": {"lowest_site": {"film's_bonds_changed": {"broken": {"Ca–O": 2, "Mg–O": 5, "Si–O": 2}, "made": {"Ca–O": 3, "Mg–O": 8, "Si–O": 1}}, "neighbours_Å": "O 2.31, O 2.41, O 2.63, O 2.64, O 2.75, O 2.79, O 2.97, O 3.15", "guest's_Bader_charge_e": 1.67, "cell's_moment_μB": 0, "highest_filled_level": {"over_the_film's_valence_edge_eV": -0.78, "share_on_the_guest": 0.01}, "film's_strain_energy_eV": 3.02, "atoms_within_3.6_Å_of_the_guest_xyz": "O 0.44 -1.75 1.45; O 2.39 0.22 -0.24; O -2.25 0.59 1.23; O 0.05 0.86 -2.49; O -2.16 -1.69 -0.17; O 1.60 1.20 1.95; O -0.24 2.93 -0.37; O -0.23 -1.95 -2.46; Si -2.88 -0.89 1.01; Si 2.89 1.08 0.97; Si -0.55 -0.47 -3.18; Mg -2.26 2.44 0.26; Mg 0.53 2.76 -2.23"}, "highest_top": {"distance_from_the_lowest_site_Å": 3.9, "film's_bonds_changed_since_then": {"broken": {"Ca–O": 6, "Mg–O": 3, "Si–O": 2}, "made": {"Ca–O": 4, "Mg–O": 2, "Si–O": 2}}, "neighbours_Å": "O 2.29, O 2.41, O 2.54, O 2.56, O 2.60, O 2.73, O 2.81, O 2.89, O 3.03", "guest's_Bader_charge_e": 1.6, "cell's_moment_μB": 0, "film's_strain_energy_eV": 4.15, "atoms_within_3.6_Å_of_the_guest_xyz": "O 2.05 -0.48 0.92; O -1.51 -0.21 1.87; O -2.36 0.84 -0.41; O 1.99 0.67 -1.47; O -0.25 1.99 -1.67; Si -2.60 -0.40 0.67; O -2.12 -1.71 -0.22; O 0.24 2.50 1.26; Si -1.71 1.20 -1.89; O -1.32 -0.16 -2.56; Si 2.98 0.08 -0.27; O 0.07 -2.97 0.59; Mg 1.89 -2.46 -0.19; Si 1.37 2.15 -1.81; Si -1.58 -3.06 0.56; O 1.34 -2.46 -2.10"}, "hops": [{"top_eV": 1.09, "neighbours_at_the_top_Å": "O 2.31, O 2.58, O 2.59, O 2.61, O 2.75, O 2.81, O 2.81", "next_site_eV": 0.13, "neighbours_there_Å": "O 2.29, O 2.53, O 2.53, O 2.55, O 2.65, O 2.89, O 3.00, O 3.19", "guest_moves_Å": 0.4, "film's_largest_move_Å": 1.6, "lesser_sites_passed": 1}, {"top_eV": 3.06, "neighbours_at_the_top_Å": "O 2.34, O 2.38, O 2.40, O 2.51, O 2.69, O 2.75, O 2.82, Mg 2.91", "next_site_eV": 1.37, "neighbours_there_Å": "O 2.27, O 2.43, O 2.44, O 2.50, O 2.75, O 3.02, Ca 3.21", "guest_moves_Å": 2.7, "film's_largest_move_Å": 2.0, "lesser_sites_passed": 5}, {"top_eV": 3.42, "neighbours_at_the_top_Å": "O 2.29, O 2.41, O 2.54, O 2.56, O 2.60, O 2.73, O 2.81, O 2.89, O 3.03", "next_site_eV": 0.84, "neighbours_there_Å": "O 2.42, O 2.44, O 2.44, O 2.46, O 2.52, O 3.06", "guest_moves_Å": 5.9, "film's_largest_move_Å": 3.6, "lesser_sites_passed": 4}, {"top_eV": 3.33, "neighbours_at_the_top_Å": "O 2.25, O 2.32, O 2.33, O 2.54, O 2.77", "next_site_eV": 2.64, "neighbours_there_Å": "O 2.48, O 2.49, O 2.51, O 2.53, O 2.60, O 2.66, O 2.73, Ca 2.97", "guest_moves_Å": 3.3, "film's_largest_move_Å": 3.7, "lesser_sites_passed": 4}, {"top_eV": 3.22, "neighbours_at_the_top_Å": "O 2.39, O 2.41, O 2.46, O 2.49, O 2.65, O 2.75, O 2.87", "next_site_eV": 1.78, "neighbours_there_Å": "O 2.37, O 2.45, O 2.48, O 2.59, O 2.65, O 2.68, O 2.94", "guest_moves_Å": 3.4, "film's_largest_move_Å": 1.0}, {"top_eV": 3.21, "neighbours_at_the_top_Å": "O 2.37, O 2.45, O 2.54, O 2.73, O 2.74, O 2.82, O 2.98, O 3.07, O 3.09, O 3.12", "next_site_eV": 2.98, "neighbours_there_Å": "O 2.33, O 2.37, O 2.42, O 2.62, O 2.70, O 2.74, O 3.21", "guest_moves_Å": 2.4, "film's_largest_move_Å": 2.6}], "film's_bonds_changed_at_the_end": {"broken": {"Ca–O": 4, "Mg–O": 6, "Si–O": 1}, "made": {"Ca–O": 2, "Mg–O": 7, "Si–O": 1}}, "lasting_change_in_the_film_eV": -0.55}}}, "run_times": ["further relaxations at one charge, in r²SCAN at the searches' cutoff, in our DFT code, 2 runs (111 atoms): 60 to 68 s each on one H100.", "a stretch of the search for hops, in r²SCAN at the searches' cutoff, in our DFT code, 5 runs (111 atoms): 315 to 2,974 s each on one H100.", "searches for saddles and their ends with a learned potential, and not DFT, 4 runs (111 atoms): 479 to 849 s each on one shared H100.", "saddles from proposed paths, in r²SCAN at the searches' cutoff, in our DFT code, 2 runs (111 atoms): 110 to 146 s each on one H100.", "single points in r²SCAN, with the search for lower states, in our DFT code, 8 runs (110 to 111 atoms): 146 to 420 s each on 8 vCPUs (AMD EPYC 9755).", "single points in r²SCAN, then r²SCAN+rVV10, then PBEsol, with the search for lower states, in our DFT code, 6 runs (111 atoms): 73 to 116 s each on 8 vCPUs (AMD EPYC 9755).", "single points in HSE06, then DD-PBE0, with the search for lower states, in our DFT code, 6 runs (111 atoms): 15 to 33 s each on one H100.", "relaxations of the film with the guest taken out, in r²SCAN at the searches' cutoff, in our DFT code, 2 runs (110 atoms): 261 to 316 s each on 4 vCPUs (AMD EPYC 9755)."]}